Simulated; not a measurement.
{"formula": "IrV2Te6", "space_group": "C2/m", "property": "Mössbauer parameters", "of": {"nucleus": "193Ir"}, "method": {"name": "r²SCAN", "program": "dft", "known_error": "These runs use the DFT code's usual PAW data, as the ground state did."}, "notes": ["The hyperfine field rests on the calculated magnetic order, leaves out its orbital and dipolar parts, which can be as large, and isn't given as a value. It has hardly been tested at this nucleus, and may be several times off.", "Spin–orbit coupling is left out, which can move the gradients at and beside Ir and Te. In our tests it moved some heavy elements' by next to nothing, and Bi's in Bi₂Se₃ by over half.", "The gradients are those of the magnetic state, whose order, uneven filling of the orbitals or slight distortion can give a site a gradient or an asymmetry that the structure's symmetry forbids.", "The remaining notes are on the crystal's structure and ground state.", "r²SCAN can give a metal moments that are too large, or that the real one lacks, and can choose the wrong order."], "values": {"sites": {"Ir": {"isomer_shift_mm_per_s": -0.84, "quadrupole_splitting_mm_per_s": 1.69, "Vzz_1e21_V_per_m2": 10.9, "asymmetry": 0.22, "Vzz_axis": "at 65° to its shortest bond (to Te)", "contact_hyperfine_field_T": null}}}, "structure": {"cell": {"a": 19.726, "b": 4.029, "c": 5.644, "beta": 90.32}, "sites": [["Ir", "2a", 0, 0, 0], ["V", "4i", 0.3304, 0, 0.4902], ["Te", "4i", 0.1168, 0, 0.7666], ["Te", "4i", 0.2143, 0, 0.2287], ["Te", "4i", 0.4545, 0, 0.7229]], "relaxed_in": "r²SCAN", "starting_structure": "a calculated one from the Open Quantum Materials Database"}, "ground_state": {"method": "r²SCAN", "program": "dft", "energy_above_hull_meV_per_atom": 98, "magnetic_order": "antiferromagnetic"}, "notes_on_the_results": {"notes": ["The parameters are for atoms at rest. Velocities are for the γ ray of 73 keV. The splitting has the sign of eQVzz, for the ground level's tabulated quadrupole moment Q of +751 mb (Stone, IAEA, INDC(NDS)-0833, 2021).", "At Ir the calculation gives a contact hyperfine field of zero.", "By Löwdin's projections in the DFT code, Ir's d orbitals hold 8.10 electrons, and dxy + dx²−y² − (dxz + dyz)/2 − dz² is +0.07, with z along the axis of Vzz. These counts move charge from anions to cations, so they compare only between sites with like neighbours, and to about 0.03 electron. A positive imbalance makes Vzz more positive, but uneven p orbitals, which aren't counted, often outweigh it.", "The isomer shift is against Ir metal, from the density at the nucleus by a straight line that is fitted to the measured shifts of 7 sites. So few sites make the known error itself unsure, and five of them are complex ions, which we calculated in salts of our own choice."]}, "run_times": {"this_property": ["r²SCAN single point with electric field gradients (18 atoms, 432 k-points, spin-polarised): 5.3 min on 16 vCPUs (Intel Xeon).", "r²SCAN single point with electric field gradients on a coarser k-mesh as a check (18 atoms, 196 k-points, spin-polarised): 93 s on 16 vCPUs (Intel Xeon).", "r²SCAN single point (18 atoms, 200 k-points, spin-polarised): 75 s on 16 vCPUs (AMD EPYC).", "Together these used 2.2 vCPU-hours."]}}